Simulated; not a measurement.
{"formula": "Mg2RhIn", "space_group": "P4/mmm", "property": "relaxed structure and formation energy", "method": {"name": "r²SCAN", "program": "dft", "known_error": "On alloys and other crystals with few anions or none in our tests, it missed measured formation enthalpies by 0.05 eV per atom and volumes by 1.5% on average. Its competing phases and elements may have used any of our builds. Put on one zero, their energies agreed within 0.13 meV per atom in nine of ten, but about one magnetic run in fifty ended in another state."}, "notes": ["The hull is built from a list of measured and predicted phases of these elements, in the same method. Most of those were relaxed by a learned potential and then loosely by DFT, which in a few left the potential's cell as it was.", "In our tests the cohesive energies of 22 transition metals missed by 0.4 eV per atom on average, and a compound carries its elements' errors in proportion.", "The states at the Fermi level are averaged over about 0.1 eV.", "The formation energy is relative to hcp Mg, fcc Rh and tetragonal In."], "structure": {"cell": {"a": 3.2, "c": 7.16}, "sites": [["Mg", "2g", 0, 0, 0.1998], ["Rh", "1c", 0.5, 0.5, 0], ["In", "1d", 0.5, 0.5, 0.5]], "relaxed_in": "r²SCAN", "before_relaxation": {"source": "a calculated one from the Alexandria database", "space_group": "P4/mmm", "cell": {"a": 3.198, "c": 7.424}, "sites": [["Mg", "2g", 0, 0, 0.1967], ["Rh", "1c", 0.5, 0.5, 0], ["In", "1d", 0.5, 0.5, 0.5]]}}, "values": {"formation_energy_eV_per_atom": -0.379, "energy_above_hull_meV_per_atom": 49, "cohesive_energy_eV_per_atom": 3.19, "band_gap_eV": 0.0, "states_at_fermi_level_per_eV_per_atom": 0.31, "unenhanced_sommerfeld_coefficient_mJ_per_K2_per_mol_of_atoms": 0.74, "density_g_per_cm3": 6.03, "volume_Å3_per_atom": 18.33, "magnetic_order": "none", "dimensions_of_bonding": 3, "is_polar": false, "nearest_neighbours_Å": {"Mg–Rh": 2.68, "Mg–In": 3.12}, "neighbours": {"Mg": "4 Rh at 2.68 Å, 5 Mg (1 at 2.86 and 4 at 3.20 Å) and 4 In at 3.12 Å", "Rh": "8 Mg at 2.68 Å [cube]", "In": "8 Mg at 3.12 Å and 4 In at 3.20 Å"}, "shortest_distances_of_other_pairs_Å": {"Rh–Rh": 3.2, "Rh–In": 3.58}, "lowest_mixture_of_other_formulas": [{"formula": "Mg3RhIn", "space_group": "Cmcm", "share_of_atoms": 0.625, "formation_energy_eV_per_atom": -0.377, "structure_is_by_analogy": true}, {"formula": "MgRhIn", "space_group": "P4_2/mmc", "share_of_atoms": 0.375, "formation_energy_eV_per_atom": -0.513, "structure_is_from": "Alexandria"}], "energy_above_that_mixture_meV_per_atom": 49}, "notes_on_the_results": {"notes": ["DFT reaches this structure both by itself and after a learned potential has taken the relaxation's first steps. No distortion of lower symmetry was looked for, except any that an order of spins or orbitals brings, so the crystal may be unstable against one.", "Another structure of this formula, one from Alexandria in space group P6_3/mmc, lies 23 meV per atom below the crystal. That structure has a formation energy of −0.402 eV per atom and 19.2 Å³ per atom, and is listed with 8 atoms in its primitive cell. On its own mesh of k-points, that structure's gap is zero in r²SCAN.", "No moments survive from a start with parallel spins."]}, "run_times": {"relaxation_and_ground_state": ["The learned potential PET-MAD, first guess at the structure, which DFT may not use (4 atoms): 15 s on 4 vCPUs (AMD EPYC).", "r²SCAN single point, 4 runs (4 atoms): from 4 s (432 k-points, light settings) to 6 s (147 k-points, spin-polarised) on 4 vCPUs, summing to 21 s.", "r²SCAN relaxation, 2 runs (4 atoms): 7 s (196 k-points, 4 steps) and 11 s (512 k-points, 6 steps) on 4 vCPUs (Intel Xeon).", "r²SCAN relaxation (4 atoms, 2,890 k-points, 5 steps): 9 s on 16 vCPUs (AMD EPYC).", "r²SCAN single point with band energies (4 atoms, 576 k-points, bands at 270 k-points): 10 s on 4 vCPUs (Intel Xeon).", "Together these used 6.7 vCPU-minutes."]}}